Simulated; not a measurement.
{"formula": "PtAu4Zn5", "space_group": "P4/mmm", "property": "orbital make-up of the electronic states", "method": {"name": "r²SCAN, with Löwdin's projections of the states", "program": "our DFT code", "known_error": "In our tests on 61 crystals, our DFT code and VASP agreed within 0.05 eV on a centre and 1 point on a share nine times in ten, but another choice of orbitals often changes a share by 10 to 60% of itself, and typically moves a centre by 0.1 eV, or by 0.3 for an early metal's d and 0.7 for a metal's p."}, "notes": ["Our DFT code projects the states on free atoms' orbitals, made orthogonal by Löwdin's method, and our own script averages over energy, so counts and shares are approximate.", "A shell's centre is the mean energy of the middle 80% of its filled states, over all its element's atoms, and its marks are the means around their 10% and 90% points. Its count includes its share of the bonds, so a formally empty shell has one too.", "In our tests against measurement (in arXiv:1505.05245 and arXiv:2007.11150), r²SCAN put the d states of Zn and Cd 1.6 to 3.2 eV too high.", "Energies are from the Fermi level, and states are counted down to −12 eV, or −17 for Zn 3d. A shell may have gaps between its marks, so its centre is a mean and needn't be a level. Weight in a distant band can pull a mark far out, and the centre too.", "Densities of states are of both spins, and are converged to about 5%, except beside narrow peaks and in dips. Those at the Fermi level are averaged over about 0.1 eV, so beside a steep edge they take in its tail.", "These states are calculated without spin–orbit coupling, which would split Au 5d and Pt 5d."], "caution": "Some of these results are doubtful; see the notes after them.", "structure": {"cell": {"a": 3.039, "c": 16.608}, "sites": [["Pt", "1a", 0, 0, 0], ["Au", "2g", 0, 0, 0.1956], ["Au", "2g", 0, 0, 0.3989], ["Zn", "1d", 0.5, 0.5, 0.5], ["Zn", "2h", 0.5, 0.5, 0.0925], ["Zn", "2h", 0.5, 0.5, 0.2968]], "relaxed_in": "r²SCAN", "starting_structure": "a calculated one from the Alexandria database"}, "values": {"filled_shells": {"Pt 5d": {"electrons_per_atom": 9.4, "centre_eV": -3.5, "lower_mark_eV": -6.2, "upper_mark_eV": -1.9}, "Au 5d": {"electrons_per_atom": 9.8, "centre_eV": -5.15, "lower_mark_eV": -7.2, "upper_mark_eV": -3.7}, "Zn 3d": {"electrons_per_atom": 10.0, "centre_eV": -7.85, "lower_mark_eV": -8.3, "upper_mark_eV": -6.7}}, "states_at_the_fermi_level_per_eV_per_atom": 0.26, "mean_states_per_eV_per_atom_in_ranges_from_the_fermi_level": {"−1.5 to 0 eV": 0.27, "−0.3 to 0 eV": 0.29, "0 to 0.3 eV": 0.26, "0 to 1.5 eV": 0.23}, "shares_at_the_fermi_level_percent": {"Pt 5d": 14, "Au 5d": 9, "Zn 3d": 1, "the rest": 77}, "states_at_the_fermi_level_per_eV_per_atom_of_its_element": {"Pt 5d": 0.36, "Au 5d": 0.057, "Zn 3d": 0.005}}, "ground_state": {"method": "r²SCAN", "program": "our DFT code", "energy_above_hull_meV_per_atom": 21, "magnetic_order": "none"}, "notes_on_the_results": {"notes": ["Within 1.5 eV of the Fermi level the density of states, per eV and atom and averaged over about 0.1 eV, is highest (0.30) at the lower end of that range. Within 1.5 eV of the Fermi level it is lowest (0.22) at +0.95 eV.", "The rest of the states lies in shells that aren't named, such as most elements' outer s, or in no orbital, as between the atoms. At the Fermi level it is so large that the named shells are a poor description. Most metals' empty p shells aren't projected on, so their neighbours' counts and shares take in part of that weight."]}, "run_times": {"this_property": ["Our DFT code, r²SCAN single point with density of states (10 atoms, 432 k-points, 1,936-point k-mesh for the density of states): 24 s on 16 vCPUs (AMD EPYC)."]}}